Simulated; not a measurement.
{"formula": "CuAlBr4", "space_group": "P-42c", "property": "point defect", "of": {"defect": "Cu vacancy"}, "method": {"name": "HSE06 supercell at one k-point, with the atoms held where r²SCAN+rVV10 left them after a search in PBEsol, and corrected for its size", "program": "VASP 6.6.1, with our DFT code for the band gap and the permittivities, and pydefect 0.10.1 for the correction", "known_error": "This sort of defect wasn't checked systematically, but donors' levels deeper than 0.1 eV were 0.3 eV from measured ones on average, and anion vacancies' 0.5 eV; it binds localised holes less deeply than our study in r²SCAN, by up to 2 eV in the widest gaps."}, "notes": ["Charges from +1 to −1 were calculated, in a supercell of 48 atoms whose images lie 11.2 Å apart. There, at one mean-value k-point, away from Γ, VASP relaxed six defect structures with PBEsol, and then, with r²SCAN+rVV10, the best at each charge that the defect held. A relaxation stops, often at its first step in the second functional, once it is predicted to gain under 4 meV more in the first or 8 meV in the second, and that gain is counted. One that runs out of steps may have up to 50 meV left. The size correction (after Kumagai and Oba) uses a static permittivity of 4.6 to 5.6 by axis.", "The remaining notes are on the crystal's structure and ground state.", "r²SCAN+rVV10 puts Cu's and Ag's filled d levels too high, so such a compound's gap is typically 1 to 2 eV too narrow, and can close."], "caution": "Some of these results are doubtful; see the notes after them.", "values": {"host_band_gap_eV": 3.99, "stable_charges": [0, -1], "further_charges_may_be_stable": true, "transition_levels": [{"charges": "0/-1", "above_valence_band_eV": null, "below_conduction_band_eV": null}]}, "structure": {"cell": {"a": 5.617, "c": 10.573}, "sites": [["Cu", "2e", 0, 0, 0], ["Al", "2b", 0.5, 0, 0.25], ["Br", "8n", 0.2479, 0.265, 0.6267]], "relaxed_in": "r²SCAN+rVV10", "starting_structure": "a measured one from the Crystallography Open Database"}, "ground_state": {"method": "r²SCAN+rVV10", "program": "our DFT code", "energy_above_hull_meV_per_atom": 0, "magnetic_order": "none"}, "notes_on_the_results": {"notes": ["VASP then ran HSE06 on two of the defect's structures and on the perfect cell, with the atoms held. Those are the states that were stable in r²SCAN or might become so, and the hybrid hasn't tested any other charge. The valence-band top is the perfect cell's highest level, moved by r²SCAN's step from its k-point to the true top, and the gap of 4.0 eV is HSE06's by our DFT code.", "As the Fermi level rises through the gap, the defect's charge goes from 0 to −1. (0/−1) isn't settled: at a charge of 0, the study in r²SCAN, with self-interaction taken out, traps its hole, and the hybrid binds it less than that study does, and by under 0.6 eV if at all, on a structure from that study. It isn't known whether the defect can turn positive.", "Counting from the valence-band top, the study from r²SCAN+rVV10's energies, in the same gap, has (0/−1) at 0.94 eV. That study's energy at a charge of 0 isn't plain r²SCAN's, whose self-interaction tends to spread a carrier. The trapped hole's energy is taken from its orbital, as calculated in the same structure without that carrier.", "At a charge of −1, its 4 nearest Br (at first 2.44 Å away) move by under 0.05 Å on average.", "In HSE06 some of the charge is in a band at a charge of 0, so that state is left out.", "With self-interaction taken out, the study in r²SCAN traps a hole 0.94 eV from the valence-band top, at a charge of 0. Methods can differ by half an eV or more on such a carrier, even on one structure.", "These further numbers aren't settled. A state at a charge of 0 isn't counted, since some of the charge is in a band. If it is counted, then by HSE06's own states, at 0 and −1, (0/−1) lies 0.35 eV above the valence-band top. The energy of so spread a hole depends on the cell. At its one k-point, the perfect crystal's highest filled level lies 0.07 eV below the valence-band top, and the hole gains up to 0.10 eV by exchange with itself.", "No starting structure put a second hole into the first one's distortion, so a state with two may lie lower than any here, which would deepen its level or add one.", "HSE06 often makes so wide a gap too narrow, by a few tenths of an eV or, in the widest, by over 2 eV, so levels may lie further from one edge or both than is given, and one just inside the true gap may be missed."]}, "run_times": {"this_property": ["Our DFT code, r²SCAN single point, 2 runs (12 atoms): 8 s (36 k-points) and 15 s (128 k-points) on 4 vCPUs (AMD EPYC).", "Our DFT code, r²SCAN single point with band energies, 3 runs (12 atoms): from 6 s (36 k-points, bands at 6 k-points) to 17 s (36 k-points, bands at 43 k-points) on 4 vCPUs (AMD EPYC), summing to 37 s.", "Our DFT code, HSE06 single point with band energies (12 atoms, 32 k-points, bands at 1 k-point): 52 s on 16 vCPUs (AMD EPYC).", "Our DFT code, r²SCAN DFPT Γ-point phonons, permittivity and Born charges with their ground state (12 atoms, 75 k-points, further k-points of its own for the field's response): 38 s on 16 vCPUs (AMD EPYC).", "pydefect, finite-size charge corrections, 9 runs: 2 s each on 4 vCPUs (AMD EPYC), summing to 18 s.", "Its runs, timed or not, include those on the perfect crystal, and the semilocal search for the defect's structures."]}}